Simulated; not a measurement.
{"formula": "YVO3", "space_group": "Imma", "property": "effective masses", "method": {"name": "r²SCAN+U without spin–orbit coupling or phonons, as the bare bands' conductivity masses, averaged over each edge's carriers at 300 K", "program": "The DFT code and BoltzTraP2 26.3.1"}, "notes": ["A carrier's mass is the harmonic mean over directions.", "The distance to the next band is the least at one k-point, among the states within 0.1 eV of the edge.", "The moments are held in their order, which a real crystal may have lost at 300 K. Another order, even of nearly the same energy, can halve or double a heavy mass.", "These masses can depend strongly on the U, and with the same U two codes differed by a quarter in one of our tests. Real carriers in such a crystal may hop as small polarons, which are left out.", "The remaining notes are on the crystal's structure and ground state.", "In our tests on oxides, the gap in r²SCAN with a U missed measured ones by 0.5 eV on average, and was about as often too wide as too narrow.", "r²SCAN+U can choose the wrong magnetic order, or give one to a crystal that really has none.", "With a U, an order of the d orbitals can distort a crystal far more than it really does."], "caution": "Some of these results are doubtful; see the notes after them.", "values": {"electron_mass_mₑ": 4.3, "electron_masses_by_direction_mₑ": {"along a": 2.4, "along b": 5.8, "along c": 8.2}, "electron_density_of_states_mass_mₑ": 4.0, "effective_density_of_conduction_states_at_300_K_per_cm3": 2e+20, "distance_to_the_next_conduction_band_of_its_spin_eV": 0.3, "hole_mass_mₑ": 7.0, "hole_masses_by_direction_mₑ": {"along a": 5.0, "along c": 5.5, "along b": 22}, "hole_density_of_states_mass_mₑ": 11, "effective_density_of_valence_states_at_300_K_per_cm3": 8.6e+20, "distance_to_the_next_valence_band_of_its_spin_eV": 0.0}, "structure": {"cell": {"a": 5.343, "b": 7.89, "c": 5.389}, "sites": [["Y", "4e", 0, 0.25, 0.4794], ["V", "4a", 0, 0, 0], ["O", "4e", 0, 0.25, 0.8857], ["O", "8g", 0.25, 0.0664, 0.25]], "relaxed_in": "r²SCAN+U (U = 1 eV on V)", "starting_structure": "a calculated one from the Open Quantum Materials Database"}, "ground_state": {"method": "r²SCAN+U", "program": "dft", "energy_above_hull_meV_per_atom": 60, "magnetic_order": "antiferromagnetic"}, "notes_on_the_results": {"notes": ["The gap of these bands, 1.16 eV, is well under HSE06's, 2.61, but HSE06 can overstate the gaps of such compounds, so either may be the nearer.", "The magnetic cell is twice as large as the crystal's primitive cell. That folds the bands, so the next band can be the same one, brought from another wavevector.", "The remaining notes are on the crystal's structure and ground state.", "The crystal's relaxation began in space group R-3c with 10 atoms in the primitive cell, and didn't keep that symmetry.", "The crystal lies 60 meV per atom above another structure of this formula, a measured one (COD 1531189) in space group Pnma."], "on_the_method": {"known_error": "We have no test on magnets or on bands as narrow as its electrons' and holes', whose masses depend strongly on the functional and the U, and whose real carriers often hop as small polarons."}}, "run_times": {"this_property": ["r²SCAN+U single point with band energies, 7 runs (20 atoms, 192 k-points, spin-polarised): from 17 s (bands at 37 k-points) to 66 s (bands at 320 k-points) on 16 vCPUs (AMD EPYC), summing to 4.5 min.", "BoltzTraP2, band interpolation and Boltzmann transport (20 atoms, 12 bands, 622 irreducible k-points): 46 s on 4 vCPUs (AMD EPYC).", "Together these used 75 vCPU-minutes."]}}